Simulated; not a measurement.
{"formula": "La4Ag2N", "space_group": "I4/mmm", "property": "optical response and colour of a metal", "method": {"name": "r²SCAN", "program": "dft", "known_error": "In our tests on 21 metals, its reflectance near 633 nm missed the measured one by 4 percentage points in the median, but by 19 to 28 in copper, TiN and AuAl₂, and in an earlier test by 38 in VN."}, "notes": ["The spectrum is that of independent particles, without local fields or spin–orbit coupling. The free electrons' damping isn't calculated, but taken as 0.1 eV. The transitions between bands are smeared by 0.1 eV, and their lifetimes, which would smooth peaks and dips, are left out.", "A reflectance is a flat surface's at normal incidence, and the colour is that of its mirror reflection in daylight. They and ε are means over polarisations. The film is free-standing and has that mean ε, and the sunlight is AM1.5G. The sphere is far smaller than the wavelength, and a value for a range is a mean over photon energy. The dip is the lowest clear local minimum from 390 to 750 nm, and its place is only rough.", "r²SCAN puts the filled d bands of Ag too high, so any transitions from them begin too low, in a true metal by some tenths of an eV. These are the figures of the magnetic order that is given, and can change much with that order. The plasma energy and colour can be far off if the moments are false. r²SCAN misplaces the f levels of La, so the transitions from or to them are unreliable.", "The lowest plasmon is taken as the first energy at which ε₁ rises through zero with an ε₂ under 2, or under 5 if that zero is sharp. The strongest peak of energy loss can lie far higher. Over 8 eV ε₁ often grazes zero, so the plasmon can be many eV wide, and another zero could have counted. Its energy hasn't been tested against measurement."], "caution": "The crystal's structure or ground state is in some doubt; see the notes after the results.", "structure": {"cell": {"a": 5.133, "c": 14.971}, "sites": [["La", "4c", 0, 0.5, 0], ["La", "4e", 0, 0, 0.1728], ["Ag", "4e", 0, 0, 0.372], ["N", "2a", 0, 0, 0]], "relaxed_in": "r²SCAN", "starting_structure": "a calculated one from the Alexandria database"}, "values": {"unscreened_plasma_energy_of_free_electrons_eV": 2.97, "least_unscreened_plasma_energy_over_polarisations_eV": 1.98, "polarisation_of_plasmon_and_onset": "across c", "lowest_plasmon_eV": 10.69, "interband_onset_eV": null, "reflectance_percent": {"450 nm": 45, "550 nm": 50, "633 nm": 56, "650 nm": 56}, "permittivity_at_633_nm": {"ε1": -4.2, "ε2": 15}, "dip_in_reflectance": {"wavelength_nm": 740, "reflectance_percent": 52}, "interband_ε2": {"0.5 eV": 45, "0.75 eV": 28, "1 eV": 25, "1.25 eV": 17, "1.5 eV": 16, "2 eV": 13, "3 eV": 6.5, "5 eV": 6.1}, "plasmonic_quality_−ε1/ε2_at_633_nm": 0.29, "colour_CIELAB": {"L*": 76, "a*": 1, "b*": 5, "C*": 5}, "sunlight_absorbed_by_an_opaque_piece_percent": 46, "daylight_through_a_10_nm_film_percent": 36, "width_of_hyperbolic_range_eV": 0.0, "absorption_of_a_small_sphere_in_water_um2_per_um3": {"400 to 700 nm": 28, "700 to 1350 nm": 7.6}, "mean_interband_ε2_from_800_to_2500_nm": 24}, "ground_state": {"method": "r²SCAN", "program": "dft", "energy_above_hull_meV_per_atom": 60, "magnetic_order": "ferromagnetic", "kind_of_order_is_decided_in_this_method": false}, "notes_on_the_results": {"notes": ["The free electrons' plasma energy is 2.97 eV (3.4 across c and 2.0 along c). The plasmon is given for light polarised across c, where the crystal conducts best. That polarisation's ε₁ first rises through zero at 3.37 eV, but with an ε₂ of 4.8 that is too damped to count as a plasmon. With such a loss a zero counts only if its width is under a fifth of its energy, and this one's width is 2.35 eV. The lowest zero that is sharp, or has little loss, is the plasmon at 10.69 eV.", "Up to 8 eV, the mean ε₂ of the transitions between bands has a local peak of 7.1 at 3.8 eV. For light polarised across c, the ε₂ of the transitions between bands is already over 1 at 0.3 eV, the lowest energy that is looked at, so no onset is given. A clear window, in which it stays under 1 just above the plasmon, is looked for only where the plasmon lies under 5 eV.", "At 633 nm, depending on the polarisation, it reflects 58% across c and 52% along c, a contrast of 6 points.", "Between 0.5 and 5 eV, a small sphere of it in water absorbs with its most prominent peak at 3.20 eV, where its cross-section for each volume is 47 μm² per μm³ and ε is −0.76 + 5.0i for the polarisation that absorbs most. By 5 eV that cross-section has risen further, to 60. The sphere's plasmon needs ε₁ near −3.5 and a small ε₂.", "From 1.14 eV to 1.90 eV, ε₁ is negative for one polarisation and positive for another, and that is the widest of several such stretches. But to count as hyperbolic it has to be larger in size than ε₂ in both, and no such range is 0.05 eV wide. Within that stretch it comes nearest at 1.36 eV, where ε is −4.4 + 17i across c and 4.3 + 16i along c.", "The remaining notes are on the crystal's structure and ground state.", "Another structure of this formula, one from Alexandria in space group C2/m, lies 46 meV per atom below the crystal.", "DFT often gives a metal weak moments that the real one lacks, so this one's may not be real."]}, "run_times": {"this_property": ["r²SCAN single point with independent-particle optics (7 atoms, 512 k-points, 148 bands, k·p interpolation between the k-points, spin-polarised): 6.0 min on 4 vCPUs (Intel Xeon)."]}}